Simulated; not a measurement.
{"material": "amorphous Sb₅₀Se₅₀", "family": "infrared chalcogenide glasses", "design": {"base": "Sb", "second": "Se", "second_percent": 50, "third": null, "third_percent": 0, "fourth": null, "fourth_percent": 0}, "nominal_atomic_percent": {"Sb": 50.0, "Se": 50.0}, "method": "One cell of this glass, which learned potentials quenched from the melt and DFT then relaxed. One cell's values scatter about the glass's. The melts were cooled under a load, which was chosen to bring six trial glasses near their measured densities. So fast a quench leaves more disorder than a real glass has, and the composition may really crystallise or unmix. VASP then calculated the cells in r²SCAN+rVV10 at one k-point, without spin. A learned potential proposes how the ions follow a strain or a field, and directions in which it slides are pinned. That can leave one cell's modulus a fifth too high. The moduli are Voigt's averages, an upper bound. Neighbours are counted within 0.4 Å of the sum of their covalent radii but not across four-membered rings, and their means are over the atoms. The mean bond length averages each kind of bond's median. The formation energy is from the elements' crystals and molecules, with no correction. The electrons' responses are plain r²SCAN's. The spectrum is of independent electrons on a finer mesh, with the empty bands raised by HSE06's shift. Tauc's line is fitted where α is 100,000 to 400,000 per cm. The index is at 1550 nm, from that spectrum alone. The index leaves out the defects' absorption, below the Tauc gap or under 0.25 eV in r²SCAN. A nearly gapless cell's index can be a fifth from the others'.", "check_against_measurements": {"summary": "Against measurements on chalcogenide films and glasses, this method's mean error, and its root-mean-square error in a change, were: density 3% low and 4% (32 cases, and 1 with no value); Young's modulus 14% low and 20% (32 cases); index 7% high and 11% (18 cases); dielectric constant κ 4% high and 24% (8 cases, and 2 with no value); Tauc gap 22% low and 29% (27 cases). Over amorphous materials of all sorts, they were 1% high and 2% for 50 bond lengths, and 1% high and 13% for 53 coordination numbers. Between like materials the Tauc gap did no better than predicting no change. There were too few cases to judge dielectric constant κ. No formation energy or thermal conductivity was compared.", "properties": {"density": {"bar": "met", "least_change_taken_as_resolved": "10%"}, "Young's modulus": {"bar": "missed, with an error in a change of 20%, against a bar of 13% and 44% for predicting no change", "least_change_taken_as_resolved": "22%"}, "refractive index": {"bar": "missed, with an error in a change of 11%, against a bar of 3.5% and 22% for predicting no change", "least_change_taken_as_resolved": "13%"}, "mean bond length": {"bar": "missed, with an error in a change of 2.7% among films, against a bar of 2% and 22% for predicting no change", "least_change_taken_as_resolved": "4%"}, "mean coordination number": {"bar": "missed, with an error in a change of 13% (15% among films), against a bar of 10% and 69% for predicting no change", "least_change_taken_as_resolved": "17%"}}, "failed": {"Tauc gap, between like materials": "an error in a change of 29%, against a bar of 9% and 24% for predicting no change"}}, "atoms_in_the_cell": {"Sb": 50, "Se": 50}, "density_g_per_cm3": 5.417, "youngs_modulus_gpa": 22.656, "mean_coordination": 2.62, "mean_bond_length_angstrom": 2.701, "formation_energy_ev_per_atom": -0.13, "static_dielectric_constant": 27.383, "refractive_index": 3.805, "tauc_gap_ev": 0.937, "bulk_modulus_gpa": 17.434, "shear_modulus_gpa": 8.827, "electronic_dielectric_constant": 12.985, "hse06_gap_between_levels_at_gamma_ev": 1.102, "failures": [], "structure_from_the_learned_potential": {"cubic_cell_side_angstrom": 14.43, "positions_angstrom": {"Sb": [[8.695, 6.999, 3.318], [10.909, 11.335, 0.256], [7.336, 12.088, 9.553], [6.06, 7.376, 5.391], [13.153, 4.105, 6.007], [6.271, 9.93, 11.132], [6.404, 5.311, 7.406], [7.931, 0.048, 5.971], [3.411, 8.214, 6.24], [3.331, 1.642, 14.367], [0.624, 3.54, 13.693], [11.957, 3.404, 1.562], [6.132, 3.232, 12.066], [10.265, 11.515, 6.986], [1.787, 1.458, 3.513], [12.807, 2.964, 12.019], [8.659, 14.007, 12.497], [5.08, 1.86, 8.173], [2.99, 9.052, 11.78], [2.171, 9.808, 1.959], [11.73, 1.054, 13.977], [6.982, 10.134, 7.31], [9.472, 8.187, 9.351], [6.977, 8.737, 0.19], [4.936, 5.94, 3.113], [14.237, 12.728, 6.919], [13.918, 5.68, 2.275], [3.233, 7.237, 8.958], [12.261, 7.966, 6.105], [13.865, 9.818, 4.472], [3.471, 5.912, 13.078], [4.297, 7.923, 1.101], [10.995, 7.242, 1.445], [3.97, 12.789, 2.79], [7.98, 9.738, 2.741], [1.054, 1.763, 8.91], [13.634, 13.105, 2.481], [12.033, 0.126, 9.526], [9.161, 2.83, 7.377], [11.801, 5.3, 8.306], [0.116, 11.387, 13.302], [2.552, 12.911, 10.814], [11.583, 6.947, 12.025], [6.181, 1.947, 2.382], [0.327, 7.563, 8.97], [3.637, 1.822, 11.452], [8.285, 12.556, 0.576], [9.708, 3.45, 3.462], [4.249, 10.939, 6.612], [2.687, 4.765, 5.65]], "Se": [[0.364, 13.683, 0.202], [10.244, 8.519, 13.751], [5.947, 3.105, 6.002], [3.165, 10.636, 9.646], [13.862, 5.258, 9.905], [11.76, 5.866, 4.595], [7.111, 5.687, 1.677], [1.887, 13.187, 4.254], [0.536, 6.087, 6.31], [12.111, 12.295, 5.338], [5.749, 0.574, 0.217], [11.091, 13.578, 1.807], [9.921, 8.926, 5.797], [1.545, 4.254, 2.952], [4.325, 4.046, 0.302], [10.796, 3.142, 9.375], [13.067, 12.161, 9.17], [2.134, 2.223, 6.028], [1.251, 7.988, 3.559], [9.286, 6.232, 11.017], [11.15, 13.309, 12.178], [10.888, 2.21, 5.414], [6.48, 8.155, 9.038], [0.651, 10.17, 6.739], [5.556, 5.709, 11.522], [2.022, 4.201, 11.584], [4.858, 10.689, 4.03], [14.249, 0.888, 11.169], [0.247, 6.033, 14.196], [13.638, 1.146, 3.375], [10.5, 4.948, 0.058], [8.628, 1.193, 2.669], [11.931, 8.852, 10.295], [4.892, 13.797, 11.356], [10.625, 10.015, 2.534], [8.97, 5.34, 6.718], [8.883, 10.222, 11.023], [14.216, 9.662, 0.758], [7.104, 2.554, 9.685], [0.508, 8.514, 11.556], [3.397, 4.725, 8.328], [5.275, 0.212, 4.128], [2.343, 13.961, 8.39], [5.889, 13.864, 7.521], [8.37, 12.045, 5.224], [9.657, 14.074, 8.025], [2.744, 11.145, 13.436], [13.397, 1.155, 7.445], [9.331, 1.905, 13.423], [6.352, 11.189, 13.823]]}}, "structure_relaxed_by_dft": {"cubic_cell_side_angstrom": 14.544, "positions_angstrom": {"Sb": [[8.746, 7.068, 3.413], [11.003, 11.439, 0.264], [7.265, 12.273, 9.695], [6.02, 7.472, 5.432], [13.239, 4.141, 6.049], [6.402, 9.999, 11.25], [6.452, 5.378, 7.448], [8.105, 0.129, 6.084], [3.384, 8.303, 6.326], [3.358, 1.646, 14.51], [0.566, 3.513, 13.779], [12.039, 3.45, 1.563], [6.112, 3.138, 12.105], [10.309, 11.594, 6.889], [1.871, 1.423, 3.565], [12.944, 2.929, 12.006], [8.811, 14.207, 12.582], [5.063, 1.866, 8.188], [3.063, 9.056, 11.885], [2.265, 9.901, 2.006], [11.937, 1.038, 14.084], [7.031, 10.376, 7.398], [9.718, 8.553, 9.426], [6.994, 8.798, 0.25], [4.945, 6.01, 3.146], [14.252, 12.874, 6.865], [14.004, 5.672, 2.349], [3.277, 7.255, 9.026], [12.348, 8.088, 6.117], [13.954, 9.858, 4.407], [3.501, 5.886, 13.123], [4.297, 7.969, 1.12], [11.022, 7.306, 1.525], [4.145, 12.904, 2.817], [8.037, 9.797, 2.8], [1.087, 1.695, 9.041], [13.824, 13.16, 2.487], [12.102, 0.159, 9.587], [9.202, 2.899, 7.447], [11.92, 5.359, 8.37], [0.147, 11.312, 13.41], [2.542, 12.906, 10.903], [11.555, 7.004, 12.171], [6.272, 1.995, 2.389], [0.371, 7.596, 9.063], [3.59, 1.711, 11.581], [8.381, 12.702, 0.542], [9.821, 3.47, 3.505], [4.246, 11.028, 6.678], [2.68, 4.725, 5.741]], "Se": [[0.387, 13.636, 0.161], [10.214, 8.518, 13.909], [5.92, 3.198, 6.052], [3.249, 10.654, 9.748], [13.965, 5.311, 10.003], [11.82, 5.955, 4.689], [7.16, 5.745, 1.754], [2.004, 13.287, 4.23], [0.534, 6.099, 6.377], [12.148, 12.496, 5.293], [5.801, 0.6, 0.223], [11.272, 13.599, 1.821], [10.007, 9.045, 5.661], [1.471, 4.209, 3.038], [4.369, 4.048, 0.275], [10.838, 3.251, 9.448], [13.069, 12.299, 9.123], [2.147, 2.162, 6.109], [1.294, 8.117, 3.646], [9.288, 6.518, 10.928], [11.289, 13.485, 12.288], [10.959, 2.212, 5.506], [6.686, 8.362, 9.074], [0.549, 10.348, 6.712], [5.522, 5.598, 11.505], [2.023, 4.198, 11.716], [4.935, 10.784, 4.111], [14.359, 0.803, 11.252], [0.196, 5.992, 14.353], [13.843, 1.086, 3.366], [10.485, 5.018, 0.186], [8.715, 1.217, 2.735], [12.069, 9.011, 10.614], [4.883, 13.85, 11.479], [10.66, 10.138, 2.531], [8.973, 5.325, 6.592], [8.973, 10.563, 11.113], [14.491, 9.527, 0.731], [7.089, 2.511, 9.73], [0.592, 8.488, 11.669], [3.433, 4.762, 8.368], [5.381, 0.248, 4.133], [2.303, 13.966, 8.484], [5.946, 14.051, 7.492], [8.441, 12.284, 5.15], [9.695, 14.116, 8.145], [2.779, 11.148, 13.536], [13.491, 1.302, 7.584], [9.488, 1.904, 13.688], [6.467, 11.283, 13.946]]}}, "run_times": ["melt and quench on a learned NEP in LAMMPS, and an anneal on PET-MAD-S 1.6, 6 runs (100 atoms): 675 to 1,226 s each on 4 vCPUs (AMD EPYC, Intel Xeon).", "r²SCAN+rVV10 relaxation in VASP, 5 runs (100 atoms): 433 to 1,209 s each on 16 vCPUs (AMD EPYC, Intel Xeon).", "r²SCAN response to a field in VASP, 2 runs (100 atoms): 1,464 to 2,997 s each on 16 vCPUs (AMD EPYC, Intel Xeon).", "r²SCAN+rVV10 force constants in VASP, 2 runs (100 atoms): 423 to 739 s each on 16 vCPUs (AMD EPYC, Intel Xeon).", "r²SCAN+rVV10 elastic constants in VASP, 5 runs (100 atoms): 713 to 1,429 s each on 16 vCPUs (AMD EPYC, Intel Xeon).", "HSE06 levels in VASP, 3 runs (100 atoms): 148 to 236 s each on 16 vCPUs (AMD EPYC, Intel Xeon).", "r²SCAN optical spectrum in VASP, 3 runs (100 atoms): 549 to 749 s each on 16 vCPUs (AMD EPYC, Intel Xeon).", "r²SCAN response to a field in VASP, with no result: 5,948 s on 16 vCPUs (AMD EPYC)."]}